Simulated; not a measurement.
{"formula": "CrPd3H", "space_group": "Pm-3m", "property": "Bader charges", "method": {"name": "r²SCAN, with Bader's analysis of the density", "program": "our DFT code", "known_error": "In our tests on over 100 crystals, our DFT code's and VASP's mean charges of an element differed by 0.01 e in the median, and by about 0.3 e at most, in perchlorates, where our DFT code's match a calculation with all the electrons."}, "notes": ["A Bader charge is not an oxidation state: in a salt it's usually smaller, and in an alloy it also counts how the atoms share the space.", "Our own script averages the atoms' charges, and gives any maximum of the density on a bond between two like atoms of a non-metal or metalloid to those atoms.", "Electrons between the atoms, as in an electride, count as an atom's unless the density has a maximum there.", "The remaining notes are on the crystal's structure and ground state.", "r²SCAN can give a metal moments that are too large, or that the real one lacks, and can choose the wrong order."], "values": {"mean_charges_e": {"Cr": 0.98, "Pd": -0.3, "H": -0.08}, "mean_basin_volumes_Å3": {"Cr": 11.3, "Pd": 16.0, "H": 2.6}}, "structure": {"cell": {"a": 3.959}, "sites": [["Cr", "1a", 0, 0, 0], ["Pd", "3c", 0, 0.5, 0.5], ["H", "1b", 0.5, 0.5, 0.5]], "relaxed_in": "r²SCAN", "starting_structure": "a calculated one from the Alexandria database"}, "ground_state": {"method": "r²SCAN", "program": "our DFT code", "energy_above_hull_meV_per_atom": 0, "magnetic_order": "antiferromagnetic"}, "run_times": {"this_property": ["Our DFT code, r²SCAN single point with Bader charges (10 atoms, 9×9×9 k-mesh, spin-polarised): 46 s on 4 vCPUs (Intel Xeon)."]}}